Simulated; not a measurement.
{"formula": "C5H10N2O", "space_group": "Cc", "property": "band gap", "method": {"name": "HSE06, without phonons or spin–orbit coupling, but for the values that name the coupling", "program": "dft", "known_error": "In our tests on crystals of molecules or rare-gas atoms, HSE06's gap was 2 to 4.6 eV narrower than our G₀W₀'s and 3.8 narrower than one measured band gap, though 0.3 above one edge of absorption."}, "notes": ["HSE06's band edges were sought on its k-mesh, at points where the ground state's bands lie at or near their edges, and where its own levels pointed to a narrower gap. So a place that symmetry doesn't fix is usually taken from those bands, and is only rough.", "Coordinates of k are in the reciprocal axes of the conventional cell."], "structure": {"cell": {"a": 13.059, "b": 10.871, "c": 4.5, "beta": 104.95}, "sites": [["C", "4a", 0, 0.1261, 0], ["C", "4a", 0.0085, 0.2872, 0.3022], ["C", "4a", 0.0498, 0.3767, 0.5534], ["C", "4a", 0.3113, 0.3346, 0.1589], ["C", "4a", 0.4077, 0.3084, 0.4102], ["H", "4a", 0.0258, 0.043, 0.9113], ["H", "4a", 0.0809, 0.3297, 0.7725], ["H", "4a", 0.1137, 0.433, 0.5083], ["H", "4a", 0.1347, 0.1555, 0.3798], ["H", "4a", 0.2445, 0.3601, 0.2518], ["H", "4a", 0.2466, 0.0236, 0.7505], ["H", "4a", 0.287, 0.2543, 0.0114], ["H", "4a", 0.3122, 0.117, 0.5886], ["H", "4a", 0.326, 0.4103, 0.0156], ["H", "4a", 0.486, 0.0622, 0.0752], ["O", "4a", 0.2445, 0.0678, 0.5572], ["N", "4a", 0.0629, 0.1878, 0.2474], ["N", "4a", 0.4146, 0.2076, 0.6004]], "relaxed_in": "r²SCAN+rVV10", "starting_structure": "a measured one from the Crystallography Open Database"}, "values": {"band_gap_eV": 5.53, "gap_type": "indirect", "valence_top_at": "zone-boundary point k = (0.5, 0.5, −0.5)", "conduction_bottom_at": "near k = (0, 0.19, 0)", "least_direct_gap_eV": 5.81, "least_direct_gap_at": "near k = (0.3, 0, −0.48)", "band_gap_with_spin_orbit_eV": 5.53}, "ground_state": {"method": "r²SCAN+rVV10", "program": "dft", "energy_above_hull_meV_per_atom": 93, "band_gap_eV": 4.66, "magnetic_order": "none"}, "notes_on_the_results": {"notes": ["Spin–orbit coupling doesn't change the gap in r²SCAN on this structure, and so is taken not to change HSE06's.", "The remaining notes are on the crystal's structure and ground state.", "Its volume ends 8% smaller than in the measured structure from which it began. The calculation leaves out thermal and zero-point expansion."]}, "run_times": {"this_property": ["HSE06 single point with band energies (36 atoms, 24 k-points, bands at 4 k-points): 27 s on 16 vCPUs (AMD EPYC).", "r²SCAN single point (36 atoms, 36 k-points): 15 s on 4 vCPUs (AMD EPYC).", "r²SCAN single point (36 atoms, 135 k-points): 12 s on 16 vCPUs (AMD EPYC).", "r²SCAN single point with band energies, 3 runs (36 atoms, 36 k-points): from 8 s (bands at 10 k-points) to 17 s (bands at 93 k-points) on 16 vCPUs (AMD EPYC), summing to 36 s.", "r²SCAN+SOC single point with band energies (36 atoms, 36 k-points, with a search for the band edges over many further k-points): 47 s on 16 vCPUs (AMD EPYC).", "Together these used 34 vCPU-minutes.", "Of these, the runs added for a study of the band edges with spin–orbit coupling (methods run: r²SCAN, r²SCAN+SOC) used 26 vCPU-minutes.", "A calculation may also rest on runs that weren't added for it."]}}